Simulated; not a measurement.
{"formula": "Cs5N2I4", "space_group": "P2/m", "property": "relaxed structure and formation energy", "method": {"name": "r²SCAN+rVV10", "program": "dft"}, "notes": ["The values with spin–orbit coupling rest on a further run, with no atom moved and the spins started along c. All the others leave it out.", "A label such as Cs1 counts that element's sites, in the structure's order.", "The formation energy is relative to bcc Cs, N₂ molecules and solid I₂.", "Our list of phases has no other structure of this formula, so none was compared.", "Its gap is called direct or indirect in the zone of the magnetic cell, which is twice as large as the crystal's primitive cell and folds its bands.", "r²SCAN+rVV10 can choose the wrong magnetic order, or give one to a crystal that really has none."], "caution": "Some of these results are doubtful; see the notes after them.", "values": {"formation_energy_eV_per_atom": -1.36, "energy_above_hull_meV_per_atom": 32, "cohesive_energy_eV_per_atom": 3.11, "band_gap_eV": 0.76, "gap_is_direct": true, "least_direct_gap_eV": 0.76, "density_g_per_cm3": 4.19, "volume_Å3_per_atom": 43.22, "magnetic_order": "antiferromagnetic", "kind_of_order_is_decided_in_this_method": false, "net_moment_μB_per_formula_unit": 0.0, "formation_energy_with_spin_orbit_eV_per_atom": -1.35, "band_gap_with_spin_orbit_eV": 0.76, "dimensions_of_bonding": 3, "is_polar": false, "nearest_neighbours_Å": {"N–N": 1.16, "Cs–N": 2.99, "Cs–I": 3.86}, "neighbours": {"Cs1": "8 I (4 at 3.94 and 4 at 4.01 Å) [CsI₈ cube]", "Cs2": "2 N at 3.16 and 3.17 Å (21° apart) and 6 I (2 at 3.93 and 4 at 3.96 Å)", "Cs3": "1 N at 2.99 Å and 6 I (2 at 3.86, 2 at 3.89 and 2 at 3.92 Å)", "N": "1 N at 1.16 Å and 3 Cs (1 at 2.99, 1 at 3.16 and 1 at 3.17 Å)", "I1": "8 Cs (2 at 3.86, 4 at 3.96 and 2 at 4.01 Å)", "I2": "8 Cs at 3.89 to 3.94 Å"}, "lowest_mixture_of_other_formulas": [{"formula": "CsI", "space_group": "Pm-3m", "share_of_atoms": 0.727, "formation_energy_eV_per_atom": -1.802, "structure_is_from": "the Materials Project"}, {"formula": "CsN2", "space_group": "Immm", "share_of_atoms": 0.273, "formation_energy_eV_per_atom": -0.296, "structure_is_from": "our own calculations"}], "energy_above_that_mixture_meV_per_atom": 32}, "structure": {"cell": {"a": 9.97, "b": 4.62, "c": 10.325, "beta": 91.71}, "sites": [["Cs", "1a", 0, 0, 0], ["Cs", "2m", 0.2004, 0, 0.4069], ["Cs", "2m", 0.3907, 0, 0.8263], ["N", "2m", 0.4834, 0, 0.5535], ["I", "2n", 0.105, 0.5, 0.7021], ["I", "2n", 0.2996, 0.5, 0.1173]], "relaxed_in": "r²SCAN+rVV10", "before_relaxation": {"source": "a calculated one from the Alexandria database", "space_group": "P2/m", "cell": {"a": 10.206, "b": 4.796, "c": 10.608, "beta": 91.74}, "sites": [["Cs", "1a", 0, 0, 0], ["Cs", "2m", 0.2019, 0, 0.4057], ["Cs", "2m", 0.392, 0, 0.822], ["N", "2m", 0.4832, 0, 0.5526], ["I", "2n", 0.1068, 0.5, 0.7007], ["I", "2n", 0.2997, 0.5, 0.1153]]}}, "notes_on_the_results": {"notes": ["DFT reaches this structure both by itself and after a learned potential has taken the relaxation's first steps. No distortion of lower symmetry was looked for, except any that an order of spins or orbitals brings, so the crystal may be unstable against one.", "The hull is built from a list of measured and predicted phases of these elements, in the same method. Most of those were relaxed by a learned potential and then loosely by DFT, which in a few left the potential's cell as it was. Unlike the crystal, the competing phases and elements weren't searched for opposed orders of spins that no one atom holds, which could lower some of them.", "The magnetic order is undecided, since the lowest states are too close to rank with confidence. Each spin is spread over several atoms or lies between them. The spin density's absolute value adds up to 1.06 μB per formula unit, and the moments within atomic spheres, without their signs, to 0.30. The state that counts as parallel spins has a net moment of 1.00 μB per formula unit.", "Where a spin is spread over several atoms, as here, the gap in r²SCAN+rVV10 was typically about half of HSE06's in our tests.", "Another opposed order of its spins, which wasn't relaxed, may lie as low, and would have somewhat different moments and bands."], "on_the_method": {"known_error": "On compounds with a large volume per atom in our tests, it missed measured formation enthalpies by 0.06 eV per atom and volumes by 1.7% on average. Its competing phases and elements may have used any of our builds. Put on one zero, their energies agreed within 0.13 meV per atom in nine of ten, but about one magnetic run in fifty ended in another state."}}, "run_times": {"relaxation_and_ground_state": ["The learned potential PET-MAD, first guess at the structure, which DFT may not use (11 atoms): 12 s on 4 vCPUs (AMD EPYC).", "r²SCAN+rVV10 single point, 4 runs (11 atoms, 24 k-points): from 16 s (light settings) to 37 s (spin-polarised) on 4 vCPUs (Intel Xeon), summing to 1.9 min.", "r²SCAN+rVV10 single point, 5 runs (spin-polarised, light settings): from 10 s (11 atoms, 36 k-points) to 19 s (22 atoms, 18 k-points) on 16 vCPUs (Intel Xeon), summing to 69 s.", "r²SCAN+rVV10 relaxation, 6 runs (11 atoms): from 15 s (24 k-points, spin-polarised, 6 steps) to 22 s (192 k-points, 3 steps) on 16 vCPUs, summing to 1.8 min.", "r²SCAN+rVV10 single point, 27 runs (spin-polarised): from 12 s (11 atoms, 12 k-points, light settings) to 6.1 min (22 atoms, 48 k-points) on 4 vCPUs, summing to 34 min.", "r²SCAN+rVV10 relaxation (22 atoms, 45 k-points, spin-polarised, 2 steps): 50 s on 16 vCPUs (Intel Xeon).", "r²SCAN+rVV10 single point with band energies (22 atoms, 45 k-points, bands at 63 k-points, spin-polarised): 2.3 min on 16 vCPUs (Intel Xeon).", "r²SCAN+rVV10 single point with band energies, 2 runs (22 atoms, spin-polarised): 2.5 min (18 k-points, bands at 11 k-points) and 3.7 min (45 k-points, bands at 13 k-points) on 4 vCPUs (Intel Xeon).", "r²SCAN+rVV10+SOC single point with band energies (22 atoms, 18 k-points, bands at 11 k-points): 9.7 min on 16 vCPUs (Intel Xeon).", "Together these used 7.0 vCPU-hours."]}}